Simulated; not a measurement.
{"formula": "BaMn2Bi2", "space_group": "I4/mmm", "property": "Bader charges", "method": {"name": "r²SCAN+rVV10, with Bader's analysis of the density", "program": "our DFT code", "known_error": "In our tests on over 100 crystals, our DFT code's and VASP's mean charges of an element differed by 0.01 e in the median, and by about 0.3 e at most, in perchlorates, where our DFT code's match a calculation with all the electrons."}, "notes": ["A Bader charge is not an oxidation state: in a salt it's usually smaller, and in an alloy it also counts how the atoms share the space.", "Our own script averages the atoms' charges, and gives any maximum of the density on a bond between two like atoms of a non-metal or metalloid to those atoms.", "The values leave out spin–orbit coupling.", "The remaining notes are on the crystal's structure and ground state.", "The ground state's two gaps alone don't show whether spin–orbit coupling has inverted the bands.", "Without spin–orbit coupling, the gap in r²SCAN+rVV10 of a compound of Pb, Bi or Po can be far wider than the real one, as it is in PbTe and Bi₂Te₃.", "With spin–orbit coupling a gap in r²SCAN+rVV10 is usually too narrow, unless the bands are inverted, so it needn't be nearer the real one than the gap without.", "r²SCAN+rVV10 can choose the wrong magnetic order, or give one to a crystal that really has none."], "structure": {"cell": {"a": 4.479, "c": 14.611}, "sites": [["Ba", "2a", 0, 0, 0], ["Mn", "4d", 0, 0.5, 0.25], ["Bi", "4e", 0, 0, 0.3679]], "relaxed_in": "r²SCAN+rVV10", "starting_structure": "a calculated one from the Materials Project"}, "values": {"mean_charges_e": {"Ba": 1.33, "Mn": 0.61, "Bi": -1.28}, "mean_basin_volumes_Å3": {"Ba": 29.8, "Mn": 17.3, "Bi": 41.1}}, "ground_state": {"method": "r²SCAN+rVV10", "program": "our DFT code", "energy_above_hull_meV_per_atom": 0, "magnetic_order": "antiferromagnetic"}, "run_times": {"this_property": ["Our DFT code, r²SCAN+rVV10 single point with Bader charges (5 atoms, 288 k-points, spin-polarised): 35 s on 4 vCPUs (AMD EPYC)."]}}